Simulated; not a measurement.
{"formula": "C8H12Br4", "space_group": "P2_1/c", "property": "Bader charges", "method": {"name": "r²SCAN+rVV10, with Bader's analysis of the density", "program": "our DFT code", "known_error": "In our tests on over 100 crystals, our DFT code's and VASP's mean charges of an element differed by 0.01 e in the median, and by about 0.3 e at most, in perchlorates, where our DFT code's match a calculation with all the electrons."}, "notes": ["Sites are numbered by element in the order of the structure's list, and are given only where an element's atoms differ by 0.05 e or more.", "A Bader charge is not an oxidation state: in a salt it's usually smaller, and in an alloy it also counts how the atoms share the space.", "Our own script averages the atoms' charges, and gives any maximum of the density on a bond between two like atoms of a non-metal or metalloid to those atoms.", "The remaining notes are on the crystal's structure and ground state.", "In a crystal of molecules, the gap in r²SCAN+rVV10 was typically 35 to 45% narrower than by G₀W₀ in our tests."], "structure": {"cell": {"a": 7.294, "b": 9.596, "c": 9.121, "beta": 118.08}, "sites": [["C", "4e", 0.0133, 0.0689, 0.409], ["C", "4e", 0.0565, 0.0326, 0.2683], ["C", "4e", 0.1708, 0.0037, 0.5779], ["C", "4e", 0.2982, 0.1058, 0.7122], ["H", "4e", 0.0052, 0.182, 0.418], ["H", "4e", 0.0532, 0.5785, 0.7431], ["H", "4e", 0.2045, 0.075, 0.2868], ["H", "4e", 0.2046, 0.1822, 0.7354], ["H", "4e", 0.2731, 0.5729, 0.0648], ["H", "4e", 0.4072, 0.0561, 0.8278], ["Br", "4e", 0.1542, 0.6163, 0.4419], ["Br", "4e", 0.4729, 0.2185, 0.6447]], "relaxed_in": "r²SCAN+rVV10", "starting_structure": "a measured one from the Crystallography Open Database"}, "values": {"mean_charges_e": {"C": 0.0, "H": 0.06, "Br": -0.18}, "charges_of_unlike_sites_e": {"C1": 0.03, "C2": -0.03, "C3": 0.03, "C4": -0.03}, "mean_basin_volumes_Å3": {"C": 8.1, "H": 6.3, "Br": 35.3}}, "ground_state": {"method": "r²SCAN+rVV10", "program": "our DFT code", "energy_above_hull_meV_per_atom": 98, "magnetic_order": "none"}, "run_times": {"this_property": ["Our DFT code, r²SCAN+rVV10 single point with Bader charges (48 atoms, 72 k-points): 22 s on 16 vCPUs (AMD EPYC)."]}}